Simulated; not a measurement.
{"material": "amorphous Si₆₈Al₁₈Ca₁₄ oxynitride with 25% N", "family": "silicate glasses and oxynitrides", "design": {"base": "Si", "second": "Al", "second_percent": 18, "third": "Ca", "third_percent": 14, "fourth": null, "fourth_percent": 0, "nitrogen": 25}, "nominal_atomic_percent": {"Al": 6.99, "Ca": 5.44, "N": 15.28, "O": 45.85, "Si": 26.42}, "method": "One cell of this glass, which learned potentials quenched from the melt and DFT then relaxed. One cell's values scatter about the glass's. Springs kept the hot anions from pairing. So fast a quench leaves more disorder than a real glass has, and the composition may really crystallise or unmix. VASP then calculated the cells in r²SCAN+rVV10 at one k-point, without spin. A cell counts as relaxed if no force is over 0.15 eV/Å. A learned potential proposes how the ions follow a strain or a field, and directions in which it slides are pinned. That can leave one cell's modulus a fifth too high. The moduli are Voigt's averages, an upper bound. Neighbours are counted within 1.32 times the cation's usual distance to its three nearest anions, and their means are over the cations. The mean bond length averages each kind of bond's median. The formation energy is from the elements' crystals and molecules, whose runs had their own cutoff and k-meshes, with no correction. The electrons' responses are plain r²SCAN's. The spectrum is of independent electrons on a finer mesh, with the empty bands raised by HSE06's shift. Tauc's line is fitted where α is 30,000 to 200,000 per cm, and no gap is given where it ends well below the cells' lowest transitions. The index is at 633 nm, from ε∞ in a finite field, with that spectrum's dispersion.", "check_against_measurements": {"summary": "Against measurements on dense films and bulk glasses of oxides and oxynitrides, this method's mean error, and its root-mean-square error in a change, were: density 1% low and 5% (45 cases); Young's modulus 18% low and 21% (29 cases); index 1% high and 3% (34 cases); dielectric constant κ 3% low and 37% (76 cases); Tauc gap 13% low and 23% (31 cases, and 1 with no value). Over amorphous materials of all sorts, they were 1% high and 2% for 50 bond lengths, and 1% high and 13% for 53 coordination numbers. No formation energy or thermal conductivity was compared.", "properties": {"density": {"bar": "met", "least_change_taken_as_resolved": "12%"}, "Young's modulus": {"bar": "missed, with an error in a change of 21% (23% among films), against a bar of 11% and 64% for predicting no change", "least_change_taken_as_resolved": "26%"}, "refractive index": {"bar": "missed, with an error in a change of 4.1% among films, against a bar of 3.5% and 19% for predicting no change", "least_change_taken_as_resolved": "7%"}, "dielectric constant κ": {"bar": "missed, with an error in a change of 37% (45% among films), against a bar of 15% and 90% for predicting no change", "least_change_taken_as_resolved": "57%"}, "Tauc gap": {"bar": "missed, with an error in a change of 23%, against a bar of 9% and 39% for predicting no change", "least_change_taken_as_resolved": "26%"}, "mean bond length": {"bar": "missed, with an error in a change of 2.7% among films, against a bar of 2% and 22% for predicting no change", "least_change_taken_as_resolved": "4%"}, "mean coordination number": {"bar": "missed, with an error in a change of 13% (15% among films), against a bar of 10% and 69% for predicting no change", "least_change_taken_as_resolved": "17%"}}}, "atoms_in_the_cell": {"Al": 7, "Ca": 6, "N": 15, "O": 46, "Si": 26}, "density_g_per_cm3": 2.881, "youngs_modulus_gpa": 126.151, "mean_coordination": 4.487, "mean_bond_length_angstrom": 1.891, "formation_energy_ev_per_atom": -2.591, "bulk_modulus_gpa": 81.653, "shear_modulus_gpa": 50.765, "failures": [], "structure_from_the_learned_potential": {"cubic_cell_side_angstrom": 10.687, "positions_angstrom": {"Al": [[5.141, 3.58, 2.878], [2.269, 0.688, 9.418], [4.737, 2.486, 8.214], [8.61, 2.691, 7.993], [2.75, 2.059, 1.848], [4.95, 6.795, 5.87], [9.329, 8.337, 9.706]], "Ca": [[1.461, 9.975, 1.117], [6.861, 10.318, 9.368], [10.49, 1.653, 5.405], [2.803, 9.875, 3.997], [2.25, 4.132, 4.648], [7.655, 3.709, 0.359]], "N": [[4.555, 4.307, 8.117], [3.076, 1.058, 0.277], [4.079, 0.433, 5.744], [0.445, 0.953, 9.678], [2.36, 9.542, 8.903], [3.252, 5.377, 10.594], [10.439, 6.641, 2.296], [8.832, 7.092, 0.389], [6.539, 1.062, 4.34], [7.559, 6.077, 2.65], [10.241, 9.422, 8.227], [3.89, 6.953, 8.382], [4.862, 5.276, 2.16], [6.891, 3.501, 3.302], [4.466, 8.098, 10.447]], "O": [[1.742, 6.917, 4.436], [5.962, 5.736, 9.819], [8.933, 6.045, 7.228], [8.913, 9.938, 10.35], [9.064, 1.753, 3.373], [5.787, 7.961, 2.046], [0.115, 2.342, 1.285], [4.373, 2.9, 4.345], [5.596, 6.509, 4.351], [7.303, 1.682, 1.432], [1.963, 2.33, 5.923], [5.587, 2.25, 6.703], [8.553, 1.027, 8.656], [4.603, 8.507, 5.841], [6.339, 6.211, 7.162], [1.072, 8.882, 2.957], [0.416, 8.084, 10.527], [9.828, 3.554, 7.006], [4.867, 9.605, 8.173], [3.534, 9.344, 2.034], [0.403, 5.55, 5.955], [1.929, 5.1, 8.221], [3.182, 1.498, 8.076], [1.449, 7.914, 6.901], [7.858, 8.062, 8.529], [2.379, 6.555, 2.087], [0.478, 5.471, 10.512], [7.692, 7.912, 5.767], [2.061, 0.97, 2.963], [8.766, 10.218, 5.1], [2.642, 3.854, 2.183], [5.495, 10.39, 0.636], [8.761, 4.859, 4.86], [4.69, 2.24, 1.73], [0.378, 3.236, 3.887], [6.595, 10.325, 6.602], [9.181, 4.096, 2.248], [8.538, 8.446, 3.171], [10.171, 7.969, 5.213], [1.526, 3.272, 9.997], [5.451, 1.773, 9.713], [9.457, 3.16, 9.737], [7.258, 3.858, 8.451], [8.33, 1.756, 6.324], [3.549, 5.708, 6.058], [1.509, 10.558, 6.591]], "Si": [[6.097, 4.964, 8.35], [4.459, 6.449, 9.962], [5.029, 9.872, 6.546], [7.778, 7.168, 7.21], [2.662, 1.072, 6.542], [7.573, 0.542, 5.626], [3.762, 8.6, 8.936], [3.258, 5.273, 1.622], [5.17, 1.772, 5.212], [10.519, 6.758, 0.562], [7.415, 1.885, 3.013], [10.134, 2.838, 2.683], [8.76, 7.176, 2.114], [3.395, 5.48, 7.65], [4.756, 1.196, 0.423], [5.897, 6.504, 2.79], [9.611, 4.931, 6.245], [1.795, 4.854, 9.824], [1.135, 9.305, 7.726], [0.749, 7.111, 5.696], [8.774, 8.628, 4.759], [8.085, 4.658, 3.387], [0.115, 2.496, 10.325], [9.764, 0.065, 9.187], [4.8, 8.956, 1.203], [1.185, 7.302, 2.926]]}}, "structure_relaxed_by_dft": {"cubic_cell_side_angstrom": 10.667, "positions_angstrom": {"Al": [[5.129, 3.577, 2.876], [2.27, 0.701, 9.405], [4.734, 2.485, 8.211], [8.597, 2.69, 7.967], [2.724, 2.04, 1.872], [4.937, 6.78, 5.848], [9.306, 8.318, 9.683]], "Ca": [[1.447, 9.942, 1.09], [6.846, 10.304, 9.361], [10.485, 1.634, 5.39], [2.762, 9.828, 4.007], [2.246, 4.117, 4.644], [7.615, 3.705, 0.349]], "N": [[4.533, 4.306, 8.095], [3.067, 1.058, 0.297], [4.073, 0.429, 5.73], [0.441, 0.948, 9.646], [2.345, 9.528, 8.911], [3.232, 5.359, 10.567], [10.414, 6.619, 2.304], [8.81, 7.086, 0.391], [6.527, 1.053, 4.328], [7.545, 6.057, 2.638], [10.208, 9.392, 8.21], [3.88, 6.943, 8.371], [4.852, 5.266, 2.144], [6.885, 3.484, 3.279], [4.456, 8.085, 10.439]], "O": [[1.782, 6.983, 4.425], [5.95, 5.717, 9.8], [8.941, 6.044, 7.206], [8.89, 9.922, 10.33], [9.051, 1.723, 3.326], [5.793, 7.953, 2.047], [0.157, 2.333, 1.28], [4.366, 2.91, 4.351], [5.592, 6.483, 4.341], [7.263, 1.67, 1.398], [1.959, 2.33, 5.927], [5.58, 2.243, 6.697], [8.528, 1.03, 8.63], [4.601, 8.49, 5.838], [6.328, 6.203, 7.14], [1.037, 8.879, 2.916], [0.421, 8.057, 10.507], [9.837, 3.552, 7.004], [4.854, 9.597, 8.168], [3.526, 9.323, 2.058], [0.427, 5.539, 5.898], [1.899, 5.11, 8.19], [3.188, 1.492, 8.066], [1.452, 7.88, 6.918], [7.833, 8.041, 8.516], [2.365, 6.544, 2.069], [0.458, 5.443, 10.493], [7.682, 7.899, 5.748], [2.033, 0.96, 3.0], [8.772, 10.21, 5.098], [2.628, 3.841, 2.182], [5.479, 10.368, 0.643], [8.752, 4.841, 4.849], [4.666, 2.219, 1.771], [0.37, 3.225, 3.89], [6.594, 10.315, 6.6], [9.172, 4.078, 2.228], [8.522, 8.441, 3.162], [10.168, 7.959, 5.2], [1.525, 3.258, 9.951], [5.441, 1.791, 9.717], [9.428, 3.148, 9.729], [7.24, 3.849, 8.424], [8.323, 1.777, 6.299], [3.526, 5.705, 6.035], [1.514, 10.528, 6.588]], "Si": [[6.076, 4.955, 8.322], [4.446, 6.435, 9.95], [5.025, 9.859, 6.541], [7.769, 7.155, 7.191], [2.665, 1.067, 6.534], [7.568, 0.55, 5.614], [3.746, 8.586, 8.929], [3.245, 5.258, 1.614], [5.163, 1.77, 5.202], [10.491, 6.733, 0.566], [7.398, 1.863, 2.984], [10.127, 2.822, 2.667], [8.737, 7.165, 2.111], [3.373, 5.478, 7.627], [4.75, 1.201, 0.447], [5.889, 6.489, 2.78], [9.617, 4.921, 6.225], [1.78, 4.845, 9.793], [1.129, 9.281, 7.729], [0.774, 7.11, 5.682], [8.77, 8.62, 4.748], [8.077, 4.641, 3.374], [0.117, 2.488, 10.297], [9.737, 0.062, 9.159], [4.791, 8.938, 1.215], [1.179, 7.298, 2.911]]}}, "run_times": ["melt and quench on the learned potential PET-MAD-S 1.6 (with VASP's single points, to correct its pressure), 6 runs (98 to 100 atoms): 6,333 to 6,949 s each on 4 vCPUs (AMD EPYC).", "r²SCAN+rVV10 relaxation in VASP, 6 runs (98 to 100 atoms): 229 to 389 s each on 16 vCPUs (AMD EPYC, Intel Xeon).", "r²SCAN response to a field in VASP, 4 runs (98 to 100 atoms): 614 to 1,574 s each on 16 vCPUs (AMD EPYC, Intel Xeon).", "r²SCAN+rVV10 force constants in VASP, 4 runs (98 to 100 atoms): 421 to 606 s each on 16 vCPUs (AMD EPYC).", "r²SCAN+rVV10 elastic constants in VASP, 6 runs (98 to 100 atoms): 669 to 1,050 s each on 16 vCPUs (AMD EPYC, Intel Xeon).", "HSE06 levels in VASP, 4 runs (98 to 100 atoms): 99 to 232 s each on 16 vCPUs (AMD EPYC, Intel Xeon).", "r²SCAN optical spectrum in VASP, 4 runs (98 to 100 atoms): 472 to 633 s each on 16 vCPUs (AMD EPYC)."]}